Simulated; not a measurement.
{"formula": "Ti6C4P", "space_group": "Cmcm", "property": "electric field gradients and quadrupole couplings", "method": {"name": "r²SCAN", "program": "dft", "known_error": "In our tests on 74 crystals, 83 quadrupole couplings of various elements lay typically 10% from the measured ones, and within 25% four times in five, though small ones can be far off."}, "notes": ["The gradients are for atoms at rest. Vzz is the tensor's principal value of largest size. A coupling is the size of eQVzz/h, for the isotope's tabulated quadrupole moment Q (Stone, IAEA, INDC(NDS)-0833, 2021). A site's number counts its element's sites in the structure's order."], "caution": "Some of these results are doubtful; see the notes after them.", "structure": {"cell": {"a": 3.144, "b": 10.198, "c": 15.937}, "sites": [["Ti", "4a", 0, 0, 0], ["Ti", "4c", 0, 0.156, 0.25], ["Ti", "8f", 0, 0.2742, 0.5782], ["Ti", "8f", 0, 0.4622, 0.1525], ["C", "8f", 0, 0.0911, 0.124], ["C", "8f", 0, 0.3614, 0.0409], ["P", "4c", 0, 0.8378, 0.25]], "relaxed_in": "r²SCAN", "starting_structure": "a calculated one from the Alexandria database"}, "values": {"sites": {"Ti1": {"Vzz_1e21_V_per_m2": -2.33, "asymmetry": 0.37, "Vzz_axis": "towards a neighbouring C", "isotope": "49Ti", "quadrupole_coupling_size_MHz": 13.9, "highest_NQR_line_MHz": 2.93}, "Ti2": {"Vzz_1e21_V_per_m2": 4.86, "asymmetry": 0.93, "Vzz_axis": "along b", "isotope": "49Ti", "quadrupole_coupling_size_MHz": 29.0, "highest_NQR_line_MHz": 5.64}, "Ti3": {"Vzz_1e21_V_per_m2": 3.77, "asymmetry": 0.07, "Vzz_axis": "towards a neighbouring C", "isotope": "49Ti", "quadrupole_coupling_size_MHz": 22.5, "highest_NQR_line_MHz": 4.82}, "Ti4": {"Vzz_1e21_V_per_m2": -2.9, "asymmetry": 0.72, "Vzz_axis": "towards a neighbouring C", "isotope": "49Ti", "quadrupole_coupling_size_MHz": 17.3, "highest_NQR_line_MHz": 3.51}, "C1": {"Vzz_1e21_V_per_m2": 0.34, "asymmetry": 0.52}, "C2": {"Vzz_1e21_V_per_m2": -1.09, "asymmetry": 0.31}, "P": {"Vzz_1e21_V_per_m2": -2.38, "asymmetry": 0.83}}}, "ground_state": {"method": "r²SCAN", "program": "dft", "energy_above_hull_meV_per_atom": 0, "magnetic_order": "none"}, "notes_on_the_results": {"notes": ["At C1, C2 and P, a coarser mesh of k-points may change the gradient by up to a quarter, or by 0.04 × 10²¹ V/m² where it is small.", "Where the asymmetry is near 1, Vzz's sign and axis say little."]}, "run_times": {"this_property": ["r²SCAN single point with electric field gradients, 2 runs (22 atoms): 22 s (384 k-points) and 28 s (768 k-points) on 16 vCPUs (AMD EPYC)."]}}